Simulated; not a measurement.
{"formula": "C5H8N4OS", "space_group": "P2_1/c", "property": "effective masses", "method": {"name": "r²SCAN+rVV10 without spin–orbit coupling or phonons, as the bare bands' conductivity masses, averaged over each edge's carriers at 300 K", "program": "The DFT code and BoltzTraP2 26.3.1"}, "notes": ["A carrier's mass is the harmonic mean over directions.", "The distance to the next band is the least at one k-point, among the states within 0.1 eV of the edge.", "A density-of-states mass gives the effective density of states at 300 K, and can lie under the conductivity mass where a band isn't parabolic.", "Coordinates of k are in the reciprocal axes of the conventional cell.", "The remaining notes are on the crystal's structure and ground state.", "In a crystal of molecules, the gap in r²SCAN+rVV10 was typically 35 to 45% narrower than by G₀W₀ in our tests."], "structure": {"cell": {"a": 4.956, "b": 18.639, "c": 7.928, "beta": 90.74}, "sites": [["C", "4e", 0.084, 0.1629, 0.3755], ["C", "4e", 0.0536, 0.6265, 0.4108], ["C", "4e", 0.0962, 0.6806, 0.2715], ["C", "4e", 0.2403, 0.0868, 0.5689], ["C", "4e", 0.2652, 0.2079, 0.4501], ["H", "4e", 0.0468, 0.7339, 0.3201], ["H", "4e", 0.0951, 0.5562, 0.673], ["H", "4e", 0.1679, 0.5183, 0.1237], ["H", "4e", 0.2305, 0.4947, 0.555], ["H", "4e", 0.3077, 0.2368, 0.9204], ["H", "4e", 0.308, 0.6807, 0.2336], ["H", "4e", 0.4226, 0.0257, 0.7476], ["H", "4e", 0.4653, 0.6102, 0.4398], ["O", "4e", 0.1737, 0.1121, 0.0346], ["N", "4e", 0.0702, 0.0948, 0.4416], ["N", "4e", 0.2649, 0.0276, 0.6636], ["N", "4e", 0.2633, 0.5447, 0.6048], ["N", "4e", 0.2753, 0.5943, 0.4711], ["S", "4e", 0.4306, 0.164, 0.614]], "relaxed_in": "r²SCAN+rVV10", "starting_structure": "a measured one from the Crystallography Open Database"}, "values": {"electron_mass_mₑ": 6.4, "electron_masses_by_direction_mₑ": {"at 11° from a": 4.3, "along b": 7.0, "at 11° from the normal to the ab plane": 11}, "electron_density_of_states_mass_mₑ": 7.0, "effective_density_of_conduction_states_at_300_K_per_cm3": 4.6e+20, "conduction_bottom_at": "near k = (0.46, 0, −0.21)", "distance_to_the_next_conduction_band_eV": 0.0, "hole_mass_mₑ": 9.4, "hole_masses_by_direction_mₑ": {"along a": 6.4, "along b": 7.6, "along c": 31}, "hole_density_of_states_mass_mₑ": 7.9, "effective_density_of_valence_states_at_300_K_per_cm3": 5.6e+20, "valence_top_at": "zone-boundary point k = (0.5, 0, 0)", "distance_to_the_next_valence_band_eV": 0.0}, "ground_state": {"method": "r²SCAN+rVV10", "program": "dft", "energy_above_hull_meV_per_atom": 186, "magnetic_order": "none"}, "notes_on_the_results": {"notes": ["The valence band comes within 0.02 eV of its top at a point near k = (0.46, 0, −0.21) too.", "The remaining notes are on the crystal's structure and ground state.", "Its volume ends 6% smaller than in the measured structure from which it began. The calculation leaves out thermal and zero-point expansion."], "on_the_method": {"known_error": "We have no test on crystals of molecules or on bands as narrow as its electrons' and holes', whose masses depend strongly on the functional, and whose real carriers often hop as small polarons."}}, "run_times": {"this_property": ["r²SCAN+rVV10 single point with band energies, 6 runs (76 atoms, 18 k-points): from 15 s (bands at 1 k-point) to 2.2 min (bands at 320 k-points) on 16 vCPUs, summing to 7.4 min.", "BoltzTraP2, band interpolation and Boltzmann transport (76 atoms, 9 bands, 472 irreducible k-points): 3 s on 4 vCPUs (AMD EPYC).", "Together these used 2.0 vCPU-hours."]}}